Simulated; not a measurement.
{"formula": "VOCl", "space_group": "Pmmn", "property": "band gap and magnetic moments under pressure", "method": {"name": "r²SCAN+U+rVV10 (U = 1 eV on V), from cells of slightly less and more volume with the shape and atoms relaxed, at 0 K", "program": "dft", "known_error": "In our tests of r²SCAN on nine mostly stiff crystals without moments, the gap's dE/d ln V was on average 1.0 eV from the measured one and its dE/dP 7 meV per GPa, though a soft crystal's error per GPa can be many times that, and those tests say nothing of a magnet's slopes."}, "notes": ["Its molecules, chains or layers are only weakly bound to one another, so the modulus, and any slope per GPa, is rough.", "The remaining notes are on the crystal's structure and ground state.", "In our tests on oxides, the gap in r²SCAN with a U missed measured ones by 0.5 eV on average, and was about as often too wide as too narrow.", "r²SCAN+U+rVV10 can choose the wrong magnetic order, or give one to a crystal that really has none."], "caution": "Some of these results are doubtful; see the notes after them.", "structure": {"origin_choice": 2, "cell": {"a": 3.31, "b": 3.753, "c": 7.917}, "sites": [["V", "2a", 0.25, 0.25, 0.1166], ["O", "2b", 0.25, 0.75, 0.0457], ["Cl", "2b", 0.25, 0.75, 0.6687]], "relaxed_in": "r²SCAN+U+rVV10 (U = 1 eV on V)", "starting_structure": "a measured one from the Crystallography Open Database"}, "values": {"gap_slope_with_pressure_meV_per_GPa": -12.0, "gap_slope_with_log_volume_eV": 0.38, "least_direct_gap_slope_with_log_volume_eV": 0.33, "log_moment_slope_with_log_volume": 0.05, "hydrostatic_bulk_modulus_GPa": 31.4}, "ground_state": {"method": "r²SCAN+U+rVV10", "program": "dft", "energy_above_hull_meV_per_atom": 0, "band_gap_eV": 1.56, "magnetic_order": "antiferromagnetic"}, "notes_on_the_results": {"notes": ["With 2% less and more volume (steps of 0.02 in ln V), and the shape and atoms relaxed, in the same magnetic order, the pressure changes by +0.72 and −0.53 GPa, which is a bulk modulus of 31.4 GPa. Each 1% of volume changes a by 0.09%, b by 0.06% and c by 0.84%.", "The r²SCAN+U+rVV10 gap changes by −8 meV when squeezed and by +7 meV when stretched, so dE/d ln V is 0.38 eV and dE/dP is −12.0 meV per GPa.", "The least direct gap changes by −8 meV when squeezed and by +6 meV when stretched, so its dE/d ln V is 0.33 eV and its dE/dP is −10.5 meV per GPa.", "The integral of the spin density's size, which is 0.68 μB per atom, changes by −0.11% when squeezed and by +0.09% when stretched, so d ln m/d ln V is 0.05.", "A slope of under 1 eV in the volume is within the method's error, so even its sign is unsure.", "The remaining notes are on the crystal's structure and ground state.", "In its magnetic order, a distortion strains the crystal by up to 0.3%, which is averaged out in the structure that is given."]}, "run_times": {"this_property": ["r²SCAN+U+rVV10 relaxation in a fixed cell, 7 runs (12 atoms, 224 k-points, spin-polarised): from 10 s (1 step) to 44 s (4 steps) on 16 vCPUs (AMD EPYC), summing to 2.9 min.", "r²SCAN+U+rVV10 single point with band energies, 3 runs (12 atoms, 224 k-points, spin-polarised): from 13 s to 15 s (both of those: bands at 62 k-points) on 16 vCPUs (AMD EPYC), summing to 42 s.", "Together these used 57 vCPU-minutes."]}}